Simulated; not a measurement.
{"step": "CH3CH(CH3)NH2* → CH3CH(CH3)NH* + H*", "face": "NiAl(110)", "about": "Part of a network of reactions for the thermal atomic layer deposition of NiAl on itself. The slab was cut from the crystal at rev-vdW-DF2's lattice (a = 2.881 Å), and is 6.2 Å thick, with its lowest 50% of atoms held and Al and Ni outermost. In rev-vdW-DF2 it had the lowest surface energy of 8 endings of 5 low-index faces that aren't polar, each in its smallest cell, at chemical potentials midway between those of the film's equilibria with its two neighbouring solids. In rev-vdW-DF2's tests of this slab with Cl, CO and an adatom, a finer k-mesh than the energies' moved an energy of adsorption by up to 0.02 eV (1.2%), a wider cell (where the site was the same) by 0.01 eV (1.1%), and more held layers by 0.04 eV (2.9%), where the percentages are of those energies' mean size.", "method": "Plane-wave PAW DFT in our DFT code. rev-vdW-DF2 made the structures and vibrations, from starts that learned potentials proposed, and r²SCAN+rVV10, optB88-vdW and RPBE are single points on those structures. optB88-vdW is close kin to rev-vdW-DF2, so their agreement shows little, and RPBE has no dispersion, so it binds large fragments too weakly. A star marks what is adsorbed. Each fragment is alone in its cell on a clean face, where a film that grows is crowded and rough. Energies are electronic, with no zero-point energy unless they say so. The slab is Al32Ni32, with its lowest 32 atoms held, in a cell of 0.94 nm² by 25 Å, with a dipole correction. Its k-mesh is 2×2 shifted for structures and 3×3 for energies, which are extrapolated from a Gaussian smearing of 0.2 eV. Each energy had a search for lower electronic states. rev-vdW-DF2's also tested for a magnet, and the other methods have spin only where it found one. Wavenumbers are with the slab held still, so by the reduced mass the stretch of a bond to one of its atoms is too low, by up to about half where that atom is much the lighter. Reactants and products are each at their lowest found, and apart, from runs that aren't among those timed here. Free molecules and solids were relaxed in rev-vdW-DF2 too, in cells and meshes of their own, and each method has one cutoff for them and the slab. Atoms count as bonded within 1.22 times the sum of their covalent radii plus 0.1 Å, and hollows of different stacking aren't told apart.", "search": "The learned potential PET-MAD began 18 scans and 40 guesses with the bonds half made, and refined the lowest, which it also tried at 24 other places. Another learned potential climbed from 32 copies of the lowest tops. DFT tried 4 of the lowest paths, and a lower one may exist. Moves between sites and conformers are taken to be faster than the step. One calculator jumped between all these structures, which is the likely cause of any warning on its trajectory's energy.", "known_errors": ["Against 15 barriers of small molecules on Ru, Rh, Ir and NiAl, derived from measurements (three are those of functionals that match molecular beams, one of them RPBE), the mean absolute error was 0.41 eV (46% of the mean size) in rev-vdW-DF2, 0.50 (55%) in r²SCAN+rVV10, 0.35 (39%) in optB88-vdW and 0.16 (18%) in RPBE. On average rev-vdW-DF2 put the 7 from the gas 0.56 eV (77%) too low, the 5 splittings on the surface 0.29 eV (31%) too low and the 3 recombinations 0.28 eV (22%) too high. In rev-vdW-DF2, 29 differences between them of over 0.2 eV (0.87 on average) were 58% off, and 86% had the right sign. So rev-vdW-DF2 missed our pass mark (0.2 eV and 25%, with differences under 50% off and 85% right in sign). RPBE met it. Trends between faces are barely tested. No measured case had a halogen, a precursor or a large ligand, or was on Mo or a silicide.", "A random 162 steps were searched again on PET-MAD alone, about three times as hard and from another seed. In rev-vdW-DF2 its top was over 0.1 eV lower (about 14% of a typical barrier) in 24, and that much higher in 11. Only 10 of the lower ones were converged saddles that lead to the products, and those were at most 0.5 eV lower.", "As a test of the program alone, VASP made r²SCAN+rVV10 single points on the same structures for 1099 steps of smaller fragments without spin. Its barriers differed from our DFT code's by a mean 0.004 eV (0.6% of their mean size), and by at most 0.03."], "outcome": "The top is a saddle that was converged on DFT's forces, with a negative curvature along its mode. DFT relaxations from its two sides gave the structures before and after it. Those could stop at 0.05 eV/Å, so either may be a shelf and no true minimum.", "top_above_the_reactants_eV": {"rev-vdW-DF2": 1.07, "r²SCAN+rVV10": 1.12, "optB88-vdW": 1.07, "RPBE": 1.18, "range": "0.11 eV, 10% of their mean size (0.05 eV without RPBE)"}, "top_above_the_free_molecule_eV": {"rev-vdW-DF2": -0.08, "r²SCAN+rVV10": -0.13, "optB88-vdW": -0.13, "RPBE": 0.77, "range": "0.90 eV, 324% of their mean size (0.05 eV without RPBE)", "signs": "differ, but only by RPBE's"}, "reaction_energy_eV": {"rev-vdW-DF2": 0.14, "r²SCAN+rVV10": 0.02, "optB88-vdW": 0.17, "RPBE": 0.41, "range": "0.39 eV, 211% of their mean size (0.15 eV without RPBE)", "signs": "too near zero to tell"}, "rates": {"about": "By transition-state theory, at kT/h over the highest in free energy of the top and the two sides, with no tunnelling, diffusion or count of equivalent paths. Where two fragments meet, a constant is per site, and is to be multiplied by both coverages. The adsorbate's atoms vibrate harmonically on a rigid slab, with imaginary modes and those under 50 cm⁻¹ raised to that, which understates the entropy of what is loosely bound.", "°C": [200, 300, 400], "forward": {"rev-vdW-DF2_zero_point_change_to_the_top_eV": -0.24, "rev-vdW-DF2_prefactor_over_the_top_at_300_°C_per_s": "6.5e+12", "log10_rate_constant_per_s": {"rev-vdW-DF2": [3.9, 5.5, 6.6], "r²SCAN+rVV10": [3.3, 5.0, 6.2], "optB88-vdW": [3.9, 5.5, 6.6], "RPBE": [2.6, 4.5, 5.8], "range": [1.3, 1.0, 0.8], "range_without_RPBE": [0.6, 0.5, 0.4]}}, "backward": {"rev-vdW-DF2_zero_point_change_to_the_top_eV": -0.06, "rev-vdW-DF2_prefactor_over_the_top_at_300_°C_per_s": "2.1e+13", "log10_rate_constant_per_s": {"rev-vdW-DF2": [4.0, 5.7, 6.9], "r²SCAN+rVV10": [2.1, 4.2, 5.6], "optB88-vdW": [4.3, 5.9, 7.1], "RPBE": [5.6, 7.0, 8.0], "range": [3.5, 2.8, 2.4], "range_without_RPBE": [2.2, 1.7, 1.5]}}, "from_the_gas": {"about": "Of an ideal gas that is trapped at every collision, and then either leaves or takes this step, on 15 sites a nm².", "collisions_per_site_and_s_at_10_Pa": [11000.0, 9500.0, 8800.0], "log10_chance_per_collision": {"rev-vdW-DF2": [-1.7, -2.0, -2.2], "r²SCAN+rVV10": [-1.2, -1.5, -1.8], "optB88-vdW": [-1.2, -1.5, -1.8], "RPBE": [-10.7, -9.5, -8.5], "range": [9.5, 8.0, 6.7], "range_without_RPBE": [0.5, 0.5, 0.4]}}}, "in_rev-vdW-DF2": {"apart": {"CH3CH(CH3)NH2*": "N to 1 Al", "CH3CH(CH3)NH*": "N to 1 Al and 1 Ni", "H*": "H to 1 Al and 2 Ni"}, "along_the_path": {"before": {"eV_against_the_top_on_the_structures_mesh": -1.06, "parting_N11–H13_Å": 1.03, "bonded": "N to 1 Al"}, "top": {"eV_against_the_top_on_the_structures_mesh": 0.0, "parting_N11–H13_Å": 1.69, "bonded": "N to 1 Al; H to 1 Ni"}, "after": {"eV_against_the_top_on_the_structures_mesh": -0.69, "parting_N11–H13_Å": 3.29, "bonded": "N to 1 Al and 1 Ni; H to 1 Al and 1 Ni"}}, "at_the_top": {"bonds_to_the_slab_Å": {"N11–Al(s)": [1.9], "H13–Ni(s)": [1.61]}, "own_bonds_Å": {"C1–C5": 1.53, "C5–C7": 1.53, "C5–N11": 1.47}, "bader_charge_e": -0.64, "bader_charges_e": {"C1": 0.02, "C5": 0.35, "C7": 0.02, "N11": -1.25}, "work_function_eV": {"clean": 4.89, "with_it": 4.29}, "d_band_centre_of_the_bonded_atoms_when_clean_eV": -1.53, "largest_move_of_a_slab_atom_Å": 0.18, "wavenumbers_cm-1": "534i 38 51 61 149 166 231 243 308 391 421 547 577 731 818 902 921 944 1067 1099 1108 1141 1241 1295 1341 1350 1364 1427 1428 1443 1448 2847 2924 2929 2992 2996 2999 3012 3364", "structure_Å": "C1 0.00 0.00 3.66; H2 0.43 -0.72 4.38; H3 0.76 0.24 2.91; H4 -0.24 0.92 4.21; C5 -1.26 -0.58 3.00; H6 -0.96 -1.48 2.43; C7 -2.32 -0.97 4.02; H8 -3.20 -1.41 3.52; H9 -2.66 -0.08 4.58; H10 -1.93 -1.69 4.74; N11 -1.79 0.36 2.01; H12 -2.20 1.20 2.45; H13 -3.19 -0.10 1.17; Al(s) -1.33 0.46 0.17; Ni(s) -3.95 0.38 -0.17"}}, "notes": ["No barrier was sought between the gas and its adsorbed state."], "run_times": ["a search for a fragment's poses with the learned potential PET-MAD (77 atoms): 520 s on 16 vCPUs (AMD EPYC).", "a search for a step's saddles with the learned potential PET-MAD (77 atoms): 1,520 s on 16 vCPUs (AMD EPYC).", "rev-vdW-DF2 search for a saddle and its ends in our DFT code, with the learned potential PET-MAD choosing the steps, 2 runs (77 atoms): 682 to 852 s each on 16 vCPUs (AMD EPYC).", "rev-vdW-DF2 relaxation of a slab in our DFT code (64 atoms): 23 s on 16 vCPUs (AMD EPYC).", "rev-vdW-DF2 single point on a slab in our DFT code, with a search for lower electronic states, 3 runs (64 to 77 atoms): 12 to 245 s each on 16 vCPUs (AMD EPYC).", "r²SCAN+rVV10 single point on a slab in our DFT code, with a search for lower electronic states, 2 runs (64 to 77 atoms): 68 to 152 s each on 16 vCPUs (AMD EPYC).", "optB88-vdW single point on a slab in our DFT code, with a search for lower electronic states, 2 runs (64 to 77 atoms): 25 to 37 s each on 16 vCPUs (AMD EPYC).", "RPBE single point on a slab in our DFT code, with a search for lower electronic states, 2 runs (64 to 77 atoms): 17 to 45 s each on 16 vCPUs (AMD EPYC).", "searches for saddles and their ends with a learned potential, and not DFT (77 atoms): 7 s on one shared H100.", "rev-vdW-DF2 force constants of an adsorbate by finite differences in our DFT code, 3 runs (77 atoms): 309 to 384 s each on 16 vCPUs (AMD EPYC)."]}